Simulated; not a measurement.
{"material": "GaN with Zn on 12.5% of the cation sites and compensating vacancies on 4.17% of the N sites, stress-free", "series": ["Wurtzites with 6 Zn on cation sites and 2 anion vacancies, in a cell of 48 formula units, stress-free: the host changes", "GaN with 6 X on cation sites and 2 anion vacancies, in a cell of 48 formula units, stress-free: the element X changes", "GaN with 3n Zn on cation sites and n anion vacancies, in a cell of 48 formula units, stress-free: the number n changes"], "method": "Plane-wave PAW DFT in our DFT code, with static nuclei, in a neutral periodic cell of 48 formula units, Ga42Zn6N46. Structures were searched with the learned potential PET-MAD, which also proposed the steps, and relaxed on r²SCAN+rVV10's forces at the k-point (¼, ¼, ¼). Values in r²SCAN, PBEsol and LDA are each relaxed again in that functional, on its own lattice, and HSE06's are single points on the r²SCAN+rVV10 structures. Energies, gaps and charges are taken on four k-points that include Γ, after a search for lower electronic states, which also tries spin in the main method, and in the others if the gap is narrow. A gap is between the last filled and the first empty level there, a defect's included. The smooth cutoff is centred at 570 eV, or 510 eV in HSE06. The cell's size and c/a are free, and it keeps its hexagonal or cubic shape. The cations are in one fixed quasi-random arrangement. Coordinations are Hoppe's effective ones, with their weighted bond lengths. PET-MAD tried each compensating vacancy or guest anion on each site in turn, separately in each stress-free phase. The layered structure is the wurtzite's own cell, relaxed with each column's mean buckling held at zero, so it needn't be a minimum. Rock salt and zinc blende have a quasi-random arrangement of their own. Two cells' levels are lined up by the mean electrostatic potential at their N atoms. There is no vibrational, surface or interface energy.", "known_errors": ["The checks against measurements give mean differences, for r²SCAN+rVV10 unless another method is named. Our marks were set beforehand. A value's is in brackets, and changes between compositions or stresses have to be within 50% of their size, with 80% going the right way.", "The lattice constant a, against AlScN and GaScN films: 0.8% off on 13 values (mark 1%); the changes are 31% off; 9 of 9 go the right way. This met our marks.", "The ratio c/a, against AlScN, AlBN, GaScN and ZnMgO films: 0.9% off on 20 values (mark 1.5%); the changes are 33% off; 12 of 12 go the right way. This met our marks.", "The HSE06 gap, against AlScN, AlBN, AlYN and ZnMgO films: 12% off on 13 values (mark 10%); the changes are 39% off; 7 of 8 go the right way. This missed our marks.", "The dopant's share past which rock salt is lower than wurtzite, against where it first appears in films: 33% off on 4 values (mark 25%). This missed our marks. It's 49% against 35 to 40% in AlScN, 37% against 58% in ZnMgO, and 19% against 30% in AlCrN.", "Other dopants weren't checked, nor the effects of vacancies or strain.", "VASP's r²SCAN+rVV10 differs by 1% on 7 energies (of 339 meV per formula unit on average).", "In undoped crystals, on 33 energies (of 350 meV per formula unit on average), the differences from the RPA are 3% for r²SCAN+rVV10, 5% for r²SCAN, 9% for PBEsol, 6% for LDA and 4% for HSE06.", "A doped cell's stress-free phases are searched twice, the second time harder. So a lower form may remain.", "Another quasi-random arrangement of the dopants changed 36 energies between phases by 5% on average, and 27 meV per formula unit at most."], "energy_over_the_wurtzite_phase_meV_per_formula_unit": {"layered hexagonal (held flat)": {"r²SCAN+rVV10": 411.9, "r²SCAN": 420.1, "PBEsol": 395.3, "LDA": 410.5, "HSE06": 418.0, "methods_agree_on_the_sign": "yes"}, "rock salt": {"r²SCAN+rVV10": 749.1, "r²SCAN": 801.2, "PBEsol": 726.1, "LDA": 742.2, "HSE06": 812.5, "methods_agree_on_the_sign": "yes"}, "zinc blende": {"r²SCAN+rVV10": 31.7, "r²SCAN": 31.8, "PBEsol": 28.3, "LDA": 27.8, "HSE06": 37.6, "methods_agree_on_the_sign": "yes"}}, "lowest_of_these": {"r²SCAN+rVV10": "wurtzite", "r²SCAN": "wurtzite", "PBEsol": "wurtzite", "LDA": "wurtzite", "HSE06": "wurtzite"}, "changes": {"from": "GaN, stress-free", "the layered hexagonal (held flat) phase's energy over the wurtzite phase's, in meV per formula unit": {"r²SCAN+rVV10": -78.3, "r²SCAN": -75.3, "PBEsol": -72.8, "LDA": -76.5, "HSE06": -71.7, "methods_agree_on_the_sign": "yes"}, "the rock salt phase's energy over the wurtzite phase's, in meV per formula unit": {"r²SCAN+rVV10": -142.2, "r²SCAN": -145.9, "PBEsol": -134.4, "LDA": -138.4, "HSE06": -142.6, "methods_agree_on_the_sign": "yes"}, "the zinc blende phase's energy over the wurtzite phase's, in meV per formula unit": {"r²SCAN+rVV10": 18.0, "r²SCAN": 17.8, "PBEsol": 16.7, "LDA": 17.0, "HSE06": 18.7, "methods_agree_on_the_sign": "yes"}, "the wurtzite phase's gap, in eV": {"r²SCAN+rVV10": -1.56, "r²SCAN": -1.46, "PBEsol": -1.27, "LDA": -1.49, "HSE06": -1.66, "methods_agree_on_the_sign": "yes"}, "the wurtzite phase's last filled and first empty levels, in eV": {"HSE06": [0.28, -1.38]}}, "phases": {"wurtzite": {"search": "PET-MAD relaxed 171 starts, of which 171 kept this phase, and r²SCAN+rVV10 refined 2.", "r²SCAN+rVV10": {"a_A": 3.196, "c_A": 5.203, "c_over_a": 1.628, "mean_u": 0.3773, "least_and_most_buckling_of_a_column_A": [0.41, 0.7], "volume_per_cation_site_A3": 23.02, "by_element": {"Ga": {"coordination": 3.9, "bond_A": 1.94, "bader_charge_e": 1.66}, "Zn": {"coordination": 3.2, "bond_A": 1.958, "bader_charge_e": 1.04}, "N": {"coordination": 4.0, "bond_A": 1.942, "bader_charge_e": -1.65}}}, "r²SCAN": {"a_A": 3.204, "c_A": 5.215}, "PBEsol": {"a_A": 3.201, "c_A": 5.214}, "LDA": {"a_A": 3.171, "c_A": 5.168}, "gap_eV": {"r²SCAN+rVV10": 0.81, "r²SCAN": 0.9, "PBEsol": 0.62, "LDA": 0.64, "HSE06": 1.6}, "lowest_sites_found": [{"what": "anion vacancy", "bonded_sites": ["Ga", "Zn", "Zn", "Zn"], "nearest_dopant_A": 1.9, "nearest_vacancy_A": 6.1}, {"what": "anion vacancy", "bonded_sites": ["Ga", "Ga", "Zn", "Zn"], "nearest_dopant_A": 1.9, "nearest_vacancy_A": 6.1}]}, "layered hexagonal (held flat)": {"r²SCAN+rVV10": {"a_A": 3.333, "c_A": 4.641, "c_over_a": 1.393, "mean_u": 0.5, "least_and_most_buckling_of_a_column_A": [0.0, 0.0], "volume_per_cation_site_A3": 22.32, "by_element": {"Ga": {"coordination": 3.6, "bond_A": 1.949, "bader_charge_e": 1.69}, "Zn": {"coordination": 3.3, "bond_A": 1.997, "bader_charge_e": 1.08}, "N": {"coordination": 3.7, "bond_A": 1.952, "bader_charge_e": -1.69}}}, "r²SCAN": {"a_A": 3.335, "c_A": 4.68}, "PBEsol": {"a_A": 3.336, "c_A": 4.666}, "LDA": {"a_A": 3.307, "c_A": 4.614}, "gap_eV": {"r²SCAN+rVV10": 0.57, "r²SCAN": 0.61, "PBEsol": 0.32, "LDA": 0.4, "HSE06": 1.21}, "last_filled_and_first_empty_levels'_shifts_from_the_wurtzite_phase_eV": {"HSE06": [0.27, -0.12]}}, "rock salt": {"search": "PET-MAD relaxed 171 starts, of which 164 kept this phase, and r²SCAN+rVV10 refined 18.", "r²SCAN+rVV10": {"a_A": 4.243, "volume_per_cation_site_A3": 19.1, "by_element": {"Ga": {"coordination": 5.5, "bond_A": 2.082, "bader_charge_e": 1.72}, "Zn": {"coordination": 5.6, "bond_A": 2.188, "bader_charge_e": 1.2}, "N": {"coordination": 5.6, "bond_A": 2.09, "bader_charge_e": -1.73}}}, "r²SCAN": {"a_A": 4.255}, "PBEsol": {"a_A": 4.257}, "LDA": {"a_A": 4.214}, "gap_eV": {"r²SCAN+rVV10": 1.21, "r²SCAN": 1.25, "PBEsol": 0.86, "LDA": 0.78, "HSE06": 1.99}, "last_filled_and_first_empty_levels'_shifts_from_the_wurtzite_phase_eV": {"HSE06": [0.13, 0.52]}, "lowest_sites_found": [{"what": "anion vacancy", "bonded_sites": ["Ga", "Ga", "Ga", "Ga", "Ga", "Ga"], "nearest_dopant_A": 4.7, "nearest_vacancy_A": 3.0}, {"what": "anion vacancy", "bonded_sites": ["Ga", "Ga", "Ga", "Ga", "Ga", "Ga"], "nearest_dopant_A": 3.7, "nearest_vacancy_A": 3.0}]}, "zinc blende": {"search": "PET-MAD relaxed 171 starts, of which 171 kept this phase, and r²SCAN+rVV10 refined 12.", "r²SCAN+rVV10": {"a_A": 4.518, "volume_per_cation_site_A3": 23.05, "by_element": {"Ga": {"coordination": 3.9, "bond_A": 1.939, "bader_charge_e": 1.64}, "Zn": {"coordination": 3.3, "bond_A": 1.967, "bader_charge_e": 1.04}, "N": {"coordination": 4.0, "bond_A": 1.942, "bader_charge_e": -1.63}}}, "r²SCAN": {"a_A": 4.528}, "PBEsol": {"a_A": 4.526}, "LDA": {"a_A": 4.483}, "gap_eV": {"r²SCAN+rVV10": 0.82, "r²SCAN": 0.9, "PBEsol": 0.61, "LDA": 0.65, "HSE06": 1.64}, "last_filled_and_first_empty_levels'_shifts_from_the_wurtzite_phase_eV": {"HSE06": [-0.04, 0.0]}, "lowest_sites_found": [{"what": "anion vacancy", "bonded_sites": ["Ga", "Ga", "Zn", "Zn"], "nearest_dopant_A": 2.0, "nearest_vacancy_A": 7.1}, {"what": "anion vacancy", "bonded_sites": ["Ga", "Ga", "Zn", "Zn"], "nearest_dopant_A": 2.0, "nearest_vacancy_A": 7.1}]}}, "r²SCAN+rVV10_structure_of_the_wurtzite_phase": {"cell_A": [[9.588, 0.0, 0.0], [0.0, 11.072, 0.0], [0.0, 0.0, 10.406]], "fractional_positions": {"Ga": "0.0006 0.9995 0.9998; 0.1674 0.2468 0.0027; 0.9989 0.1647 0.2501; 0.1619 0.4164 0.2511; 0.0011 0.9989 0.4979; 0.1669 0.2493 0.4970; 0.9975 0.1627 0.7499; 0.1381 0.4005 0.7619; 0.9996 0.5040 0.0024; 0.1668 0.7501 0.0022; 0.0007 0.6686 0.2515; 0.1663 0.9161 0.2515; 0.0000 0.5016 0.4992; 0.1663 0.7534 0.4989; 0.0021 0.6702 0.7508; 0.1664 0.9176 0.7489; 0.3335 0.9985 0.9987; 0.5003 0.2472 0.0009; 0.3292 0.1616 0.2525; 0.4712 0.3980 0.2635; 0.4997 0.2450 0.5005; 0.3335 0.1625 0.7508; 0.3346 0.5021 0.0017; 0.4992 0.7511 0.0015; 0.3342 0.6715 0.2516; 0.4991 0.9176 0.2511; 0.5006 0.7531 0.5000; 0.5004 0.9195 0.7488; 0.6670 0.9992 0.0001; 0.8328 0.2482 0.0005; 0.6688 0.1638 0.2516; 0.6665 0.9977 0.4982; 0.8326 0.2486 0.5004; 0.6663 0.1637 0.7492; 0.8340 0.4161 0.7440; 0.6678 0.5028 0.9596; 0.8362 0.7525 0.0008; 0.8355 0.9180 0.2497; 0.6683 0.5018 0.5005; 0.8351 0.7503 0.5001; 0.6680 0.6730 0.7445; 0.8341 0.9173 0.7491", "Zn": "0.3333 0.9990 0.5004; 0.5239 0.4005 0.7559; 0.3313 0.5041 0.4730; 0.3339 0.6959 0.7592; 0.8603 0.4027 0.2635; 0.6681 0.6963 0.2624", "N": "0.0011 0.0008 0.1866; 0.1656 0.2503 0.1886; 0.9987 0.1665 0.4382; 0.1599 0.4146 0.4386; 0.9998 0.0005 0.6872; 0.1672 0.2490 0.6877; 0.0005 0.1673 0.9374; 0.1676 0.4162 0.9400; 0.0036 0.5045 0.1859; 0.1671 0.7502 0.1887; 0.0000 0.6660 0.4387; 0.1606 0.9157 0.4351; 0.0033 0.5018 0.6893; 0.1610 0.7523 0.6851; 0.0005 0.6672 0.9377; 0.1659 0.9159 0.9385; 0.3326 0.9996 0.1864; 0.5008 0.2466 0.1882; 0.3326 0.1731 0.4355; 0.5065 0.4136 0.4402; 0.3324 0.9990 0.6952; 0.4974 0.2429 0.6862; 0.3334 0.1672 0.9397; 0.5000 0.4162 0.9475; 0.3342 0.4998 0.1912; 0.4957 0.7517 0.1854; 0.3337 0.6746 0.4387; 0.5062 0.9154 0.4350; 0.5061 0.7543 0.6862; 0.3333 0.6652 0.9440; 0.5012 0.9167 0.9381; 0.6671 0.9992 0.1871; 0.8313 0.2454 0.1854; 0.6678 0.1652 0.4385; 0.8328 0.4163 0.4479; 0.6687 0.9999 0.6873; 0.8333 0.2494 0.6896; 0.6662 0.1667 0.9374; 0.8360 0.4162 0.9370; 0.8406 0.7528 0.1852; 0.6679 0.6659 0.4457; 0.8340 0.9163 0.4376; 0.6707 0.5049 0.6910; 0.8367 0.7516 0.6887; 0.6681 0.6703 0.9378; 0.8337 0.9179 0.9370"}}, "run_times": ["one phase's search with PET-MAD, and its r²SCAN+rVV10 relaxations in our DFT code, 6 runs (94 atoms): 333 to 2,096 s each on 8 vCPUs (AMD EPYC, Intel Xeon).", "one route's r²SCAN+rVV10 relaxations and elastic bands in our DFT code, with starts and steps from PET-MAD (94 atoms): 1,155 s on 8 vCPUs (Intel Xeon).", "r²SCAN+rVV10 single points in our DFT code, with a search for lower electronic states and Bader charges (94 atoms): 2,791 s on 8 vCPUs (Intel Xeon).", "the phases, bands and saddle relaxed again in r²SCAN, in our DFT code, with steps from PET-MAD (94 atoms): 1,366 s on 8 vCPUs (Intel Xeon).", "r²SCAN single points in our DFT code, with a search for lower electronic states (94 atoms): 1,438 s on 8 vCPUs (Intel Xeon).", "the phases, bands and saddle relaxed again in PBEsol, in our DFT code, with steps from PET-MAD (94 atoms): 818 s on 8 vCPUs (Intel Xeon).", "PBEsol single points in our DFT code, with a search for lower electronic states (94 atoms): 587 s on 8 vCPUs (AMD EPYC 9755).", "the phases, bands and saddle relaxed again in LDA, in our DFT code, with steps from PET-MAD (94 atoms): 464 s on 8 vCPUs (Intel Xeon).", "LDA single points in our DFT code, with a search for lower electronic states (94 atoms): 1,024 s on 8 vCPUs (Intel Xeon).", "HSE06 single points in our DFT code, with a search for lower electronic states (94 atoms): 7,538 s on 16 vCPUs (Intel Xeon 6975P-C)."]}